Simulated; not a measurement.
{"formula": "V4S9Br4", "space_group": "P4/nmm", "property": "shifts of the vibrations at Γ with pressure", "method": {"name": "harmonic modes at Γ, from force constants by displacements in r²SCAN+rVV10, in cells with 2% less and more volume, with the shape and atoms relaxed, in the same magnetic order", "program": "The DFT code, with our own scripts for the modes and their slopes", "known_error": "We haven't tested a magnet's slopes against measurement, but in 14 insulators without moments, half of 62 measured slopes, all under 10 cm⁻¹ per GPa, were met within 0.4."}, "notes": ["A Grüneisen parameter is −d ln ν/d ln V, and a slope is that times the frequency over the bulk modulus, both at zero pressure and 0 K.", "Under 50 cm⁻¹ neither a Grüneisen parameter nor a slope counts as a value, since a small error in the forces can change them much.", "In our tests, two codes' Grüneisen parameters differed by up to 0.15 for lines above 170 cm⁻¹, and mostly by up to 0.4 for those from 90 to 150, and none under 90 was compared. For a line near 90 cm⁻¹ that pressure softens fast, they were −5.9 and −4.4.", "Polar modes are taken at their transverse frequencies.", "The magnetic order lowers the symmetry, and so splits some lines. Their means are given.", "The remaining notes are on the crystal's structure and ground state.", "Without a U, the gap in r²SCAN+rVV10 of a compound with moments on an open d shell can be several times too narrow.", "r²SCAN+rVV10 can choose the wrong magnetic order, or give one to a crystal that really has none."], "caution": "Some of these results are doubtful; see the notes after them.", "structure": {"origin_choice": 2, "cell": {"a": 10.92, "c": 7.021}, "sites": [["V", "8j", 0.1111, 0.1111, 0.1252], ["S", "2c", 0.25, 0.25, 0.9777], ["S", "8i", 0.25, 0.0354, 0.3588], ["S", "8i", 0.25, 0.5578, 0.1094], ["Br", "8j", 0.0519, 0.0519, 0.7768]], "relaxed_in": "r²SCAN+rVV10", "starting_structure": "a calculated one from the Materials Project"}, "values": {"highest_mode_slope_cm-1_per_GPa": 1.7, "highest_mode_gruneisen_parameter": 0.05, "least_gruneisen_parameter_of_modes_from_50_cm-1": -0.1, "modes": [{"frequency_cm-1": 33, "symmetry": "A1u", "allowed_in": "neither Raman nor infrared", "gruneisen_parameter": null, "slope_cm-1_per_GPa": null, "kinetic_energy_and_motion": "Br 67%, S 22%"}, {"frequency_cm-1": 52, "symmetry": "B1g", "allowed_in": "Raman", "gruneisen_parameter": 1.3, "slope_cm-1_per_GPa": 4.0, "kinetic_energy_and_motion": "S 71%, Br 28%"}, {"frequency_cm-1": 59, "symmetry": "Eu", "allowed_in": "infrared", "gruneisen_parameter": 1.9, "slope_cm-1_per_GPa": 6.5, "kinetic_energy_and_motion": "Br 43%, S 42%, V 15%"}, {"frequency_cm-1": 61, "symmetry": "A1g", "allowed_in": "Raman", "gruneisen_parameter": 0.2, "slope_cm-1_per_GPa": 0.7, "kinetic_energy_and_motion": "S 39%, Br 33%, V 28%"}, {"frequency_cm-1": 74, "symmetry": "Eg", "allowed_in": "Raman", "gruneisen_parameter": 1.3, "slope_cm-1_per_GPa": 5.6, "kinetic_energy_and_motion": "Br 61%, S 35%"}, {"frequency_cm-1": 81, "symmetry": "B2u", "allowed_in": "neither Raman nor infrared", "gruneisen_parameter": 1.5, "slope_cm-1_per_GPa": 7.0, "kinetic_energy_and_motion": "Br 55%, S 45%"}, {"frequency_cm-1": 85, "symmetry": "A2g", "allowed_in": "neither Raman nor infrared", "gruneisen_parameter": 0.5, "slope_cm-1_per_GPa": 2.5, "kinetic_energy_and_motion": "Br 91%"}, {"frequency_cm-1": 89, "symmetry": "B1g", "allowed_in": "Raman", "gruneisen_parameter": 0.2, "slope_cm-1_per_GPa": 1.1, "kinetic_energy_and_motion": "Br 53%, S 37%"}, {"frequency_cm-1": 91, "symmetry": "Eu", "allowed_in": "infrared", "gruneisen_parameter": 0.6, "slope_cm-1_per_GPa": 3.4, "kinetic_energy_and_motion": "Br 87%"}, {"frequency_cm-1": 92, "symmetry": "Eg", "allowed_in": "Raman", "gruneisen_parameter": 0.6, "slope_cm-1_per_GPa": 3.4, "kinetic_energy_and_motion": "S 54%, V 31%"}, {"frequency_cm-1": 96, "symmetry": "B2u", "allowed_in": "neither Raman nor infrared", "gruneisen_parameter": 0.5, "slope_cm-1_per_GPa": 2.9, "kinetic_energy_and_motion": "S 54%, Br 38%"}, {"frequency_cm-1": 101, "symmetry": "B1u", "allowed_in": "neither Raman nor infrared", "gruneisen_parameter": 1.2, "slope_cm-1_per_GPa": 7.0, "kinetic_energy_and_motion": "Br 75%"}, {"frequency_cm-1": 107, "symmetry": "Eg", "allowed_in": "Raman", "gruneisen_parameter": 0.3, "slope_cm-1_per_GPa": 1.9, "kinetic_energy_and_motion": "Br 58%, S 32%"}, {"frequency_cm-1": 114, "symmetry": "B1u", "allowed_in": "neither Raman nor infrared", "gruneisen_parameter": 0.9, "slope_cm-1_per_GPa": 6.2, "kinetic_energy_and_motion": "Br 87%"}, {"frequency_cm-1": 124, "symmetry": "A2u", "allowed_in": "infrared", "gruneisen_parameter": 0.9, "slope_cm-1_per_GPa": 6.8, "kinetic_energy_and_motion": "Br 83%"}, {"frequency_cm-1": 125, "symmetry": "A2g", "allowed_in": "neither Raman nor infrared", "gruneisen_parameter": 0.4, "slope_cm-1_per_GPa": 3.1, "kinetic_energy_and_motion": "S 63%, V 29%; shifts S₂ groups"}, {"frequency_cm-1": 130, "symmetry": "B2g", "allowed_in": "Raman", "gruneisen_parameter": 0.6, "slope_cm-1_per_GPa": 4.9, "kinetic_energy_and_motion": "Br 95%"}, {"frequency_cm-1": 130, "symmetry": "Eu", "allowed_in": "infrared", "gruneisen_parameter": 0.2, "slope_cm-1_per_GPa": 1.6, "kinetic_energy_and_motion": "S 57%, Br 38%"}, {"frequency_cm-1": 135, "symmetry": "A1g", "allowed_in": "Raman", "gruneisen_parameter": 0.2, "slope_cm-1_per_GPa": 1.6, "kinetic_energy_and_motion": "S 49%, Br 47%"}, {"frequency_cm-1": 138, "symmetry": "B2u", "allowed_in": "neither Raman nor infrared", "gruneisen_parameter": 0.2, "slope_cm-1_per_GPa": 1.9, "kinetic_energy_and_motion": "S 74%, V 20%; shifts S₂ groups"}, {"frequency_cm-1": 141, "symmetry": "Eg", "allowed_in": "Raman", "gruneisen_parameter": 0.4, "slope_cm-1_per_GPa": 3.4, "kinetic_energy_and_motion": "Br 57%, S 38%"}, {"frequency_cm-1": 142, "symmetry": "A2u", "allowed_in": "infrared", "gruneisen_parameter": -0.1, "slope_cm-1_per_GPa": -1.2, "kinetic_energy_and_motion": "S 88%"}, {"frequency_cm-1": 144, "symmetry": "B2g", "allowed_in": "Raman", "gruneisen_parameter": 0.6, "slope_cm-1_per_GPa": 5.2, "kinetic_energy_and_motion": "Br 90%"}, {"frequency_cm-1": 148, "symmetry": "B1g", "allowed_in": "Raman", "gruneisen_parameter": 0.3, "slope_cm-1_per_GPa": 2.8, "kinetic_energy_and_motion": "S 65%, Br 19%, V 17%"}, {"frequency_cm-1": 150, "symmetry": "Eg", "allowed_in": "Raman", "gruneisen_parameter": 0.7, "slope_cm-1_per_GPa": 6.6, "kinetic_energy_and_motion": "Br 82%"}, {"frequency_cm-1": 151, "symmetry": "A1u", "allowed_in": "neither Raman nor infrared", "gruneisen_parameter": 0.5, "slope_cm-1_per_GPa": 4.9, "kinetic_energy_and_motion": "S 48%, Br 31%, V 20%"}, {"frequency_cm-1": 152, "symmetry": "A1g", "allowed_in": "Raman", "gruneisen_parameter": 0.5, "slope_cm-1_per_GPa": 4.2, "kinetic_energy_and_motion": "S 50%, Br 47%"}, {"frequency_cm-1": 153, "symmetry": "Eu", "allowed_in": "infrared", "gruneisen_parameter": 0.8, "slope_cm-1_per_GPa": 6.9, "kinetic_energy_and_motion": "Br 47%, S 41%"}, {"frequency_cm-1": 166, "symmetry": "A1g", "allowed_in": "Raman", "gruneisen_parameter": 0.8, "slope_cm-1_per_GPa": 8.3, "kinetic_energy_and_motion": "Br 62%, S 22%, V 16%"}, {"frequency_cm-1": 168, "symmetry": "A2u", "allowed_in": "infrared", "gruneisen_parameter": 0.8, "slope_cm-1_per_GPa": 7.6, "kinetic_energy_and_motion": "Br 55%, S 32%"}, {"frequency_cm-1": 174, "symmetry": "Eg", "allowed_in": "Raman", "gruneisen_parameter": 0.28, "slope_cm-1_per_GPa": 2.9, "kinetic_energy_and_motion": "S 53%, V 29%, Br 19%"}, {"frequency_cm-1": 184, "symmetry": "B2g", "allowed_in": "Raman", "gruneisen_parameter": 0.2, "slope_cm-1_per_GPa": 2.2, "kinetic_energy_and_motion": "S 65%, V 28%"}, {"frequency_cm-1": 187, "symmetry": "Eu", "allowed_in": "infrared", "gruneisen_parameter": 0.28, "slope_cm-1_per_GPa": 3.1, "kinetic_energy_and_motion": "S 49%, Br 29%, V 22%"}, {"frequency_cm-1": 191, "symmetry": "B1u", "allowed_in": "neither Raman nor infrared", "gruneisen_parameter": 0.3, "slope_cm-1_per_GPa": 3.4, "kinetic_energy_and_motion": "S 51%, V 26%, Br 23%"}, {"frequency_cm-1": 207, "symmetry": "Eg", "allowed_in": "Raman", "gruneisen_parameter": 0.47, "slope_cm-1_per_GPa": 5.8, "kinetic_energy_and_motion": "S 55%, V 43%"}, {"frequency_cm-1": 211, "symmetry": "Eu", "allowed_in": "infrared", "gruneisen_parameter": 0.6, "slope_cm-1_per_GPa": 7.5, "kinetic_energy_and_motion": "S 47%, V 43%"}, {"frequency_cm-1": 217, "symmetry": "A1g", "allowed_in": "Raman", "gruneisen_parameter": 0.41, "slope_cm-1_per_GPa": 5.3, "kinetic_energy_and_motion": "S 47%, V 44%"}, {"frequency_cm-1": 217, "symmetry": "B2g", "allowed_in": "Raman", "gruneisen_parameter": 0.9, "slope_cm-1_per_GPa": 11.6, "kinetic_energy_and_motion": "V 71%, S 28%"}, {"frequency_cm-1": 218, "symmetry": "A2u", "allowed_in": "infrared", "gruneisen_parameter": 0.31, "slope_cm-1_per_GPa": 4.0, "kinetic_energy_and_motion": "S 48%, V 39%"}, {"frequency_cm-1": 220, "symmetry": "A2g", "allowed_in": "neither Raman nor infrared", "gruneisen_parameter": 0.25, "slope_cm-1_per_GPa": 3.2, "kinetic_energy_and_motion": "S 99%; turns S₂ groups"}, {"frequency_cm-1": 221, "symmetry": "B1u", "allowed_in": "neither Raman nor infrared", "gruneisen_parameter": 0.63, "slope_cm-1_per_GPa": 8.2, "kinetic_energy_and_motion": "V 51%, S 42%"}, {"frequency_cm-1": 227, "symmetry": "A1u", "allowed_in": "neither Raman nor infrared", "gruneisen_parameter": 0.3, "slope_cm-1_per_GPa": 4.0, "kinetic_energy_and_motion": "S 98%; turns S₂ groups"}, {"frequency_cm-1": 239, "symmetry": "Eu", "allowed_in": "infrared", "gruneisen_parameter": 0.25, "slope_cm-1_per_GPa": 3.5, "kinetic_energy_and_motion": "S 89%; turns S₂ groups"}, {"frequency_cm-1": 242, "symmetry": "Eg", "allowed_in": "Raman", "gruneisen_parameter": 0.28, "slope_cm-1_per_GPa": 4.1, "kinetic_energy_and_motion": "S 88%; turns S₂ groups"}, {"frequency_cm-1": 245, "symmetry": "B1u", "allowed_in": "neither Raman nor infrared", "gruneisen_parameter": 0.58, "slope_cm-1_per_GPa": 8.4, "kinetic_energy_and_motion": "S 60%, V 32%"}, {"frequency_cm-1": 252, "symmetry": "B2g", "allowed_in": "Raman", "gruneisen_parameter": 0.55, "slope_cm-1_per_GPa": 8.2, "kinetic_energy_and_motion": "S 69%, V 25%"}, {"frequency_cm-1": 263, "symmetry": "B1g", "allowed_in": "Raman", "gruneisen_parameter": 0.16, "slope_cm-1_per_GPa": 2.5, "kinetic_energy_and_motion": "S 100%; turns S₂ groups"}, {"frequency_cm-1": 265, "symmetry": "B2u", "allowed_in": "neither Raman nor infrared", "gruneisen_parameter": 0.21, "slope_cm-1_per_GPa": 3.2, "kinetic_energy_and_motion": "S 100%; turns S₂ groups"}, {"frequency_cm-1": 270, "symmetry": "Eg", "allowed_in": "Raman", "gruneisen_parameter": 0.24, "slope_cm-1_per_GPa": 3.8, "kinetic_energy_and_motion": "S 84%, V 15%; shifts S₂ groups"}, {"frequency_cm-1": 271, "symmetry": "Eu", "allowed_in": "infrared", "gruneisen_parameter": 0.25, "slope_cm-1_per_GPa": 4.1, "kinetic_energy_and_motion": "S 82%, V 15%; shifts S₂ groups"}, {"frequency_cm-1": 273, "symmetry": "A1g", "allowed_in": "Raman", "gruneisen_parameter": 0.25, "slope_cm-1_per_GPa": 4.0, "kinetic_energy_and_motion": "S 99%"}, {"frequency_cm-1": 274, "symmetry": "A2u", "allowed_in": "infrared", "gruneisen_parameter": 0.25, "slope_cm-1_per_GPa": 4.0, "kinetic_energy_and_motion": "S 99%; shifts S₂ groups"}, {"frequency_cm-1": 320, "symmetry": "B1u", "allowed_in": "neither Raman nor infrared", "gruneisen_parameter": 0.09, "slope_cm-1_per_GPa": 1.6, "kinetic_energy_and_motion": "V 66%, S 33%; stretches V–S"}, {"frequency_cm-1": 325, "symmetry": "B2g", "allowed_in": "Raman", "gruneisen_parameter": 0.12, "slope_cm-1_per_GPa": 2.2, "kinetic_energy_and_motion": "V 66%, S 33%; stretches V–S"}, {"frequency_cm-1": 336, "symmetry": "Eu", "allowed_in": "infrared", "gruneisen_parameter": 0.4, "slope_cm-1_per_GPa": 7.8, "kinetic_energy_and_motion": "S 64%, V 36%; stretches V–S"}, {"frequency_cm-1": 336, "symmetry": "A1g", "allowed_in": "Raman", "gruneisen_parameter": 0.49, "slope_cm-1_per_GPa": 9.7, "kinetic_energy_and_motion": "V 56%, S 44%; stretches V–S"}, {"frequency_cm-1": 336, "symmetry": "A2u", "allowed_in": "infrared", "gruneisen_parameter": 0.47, "slope_cm-1_per_GPa": 9.4, "kinetic_energy_and_motion": "V 53%, S 45%; stretches V–S"}, {"frequency_cm-1": 341, "symmetry": "Eg", "allowed_in": "Raman", "gruneisen_parameter": 0.31, "slope_cm-1_per_GPa": 6.3, "kinetic_energy_and_motion": "S 54%, V 46%; stretches V–S"}, {"frequency_cm-1": 359, "symmetry": "Eg", "allowed_in": "Raman", "gruneisen_parameter": 0.57, "slope_cm-1_per_GPa": 12.1, "kinetic_energy_and_motion": "S 64%, V 36%; stretches V–S"}, {"frequency_cm-1": 362, "symmetry": "Eu", "allowed_in": "infrared", "gruneisen_parameter": 0.48, "slope_cm-1_per_GPa": 10.2, "kinetic_energy_and_motion": "S 57%, V 42%; stretches V–S"}, {"frequency_cm-1": 367, "symmetry": "A2g", "allowed_in": "neither Raman nor infrared", "gruneisen_parameter": 0.18, "slope_cm-1_per_GPa": 4.0, "kinetic_energy_and_motion": "V 69%, S 30%; stretches V–S"}, {"frequency_cm-1": 368, "symmetry": "A1u", "allowed_in": "neither Raman nor infrared", "gruneisen_parameter": 0.2, "slope_cm-1_per_GPa": 4.3, "kinetic_energy_and_motion": "V 69%, S 31%; stretches V–S"}, {"frequency_cm-1": 374, "symmetry": "A2u", "allowed_in": "infrared", "gruneisen_parameter": 0.11, "slope_cm-1_per_GPa": 2.4, "kinetic_energy_and_motion": "V 52%, S 47%; stretches V–S"}, {"frequency_cm-1": 374, "symmetry": "A1g", "allowed_in": "Raman", "gruneisen_parameter": 0.13, "slope_cm-1_per_GPa": 3.0, "kinetic_energy_and_motion": "S 50%, V 49%; stretches V–S"}, {"frequency_cm-1": 384, "symmetry": "Eu", "allowed_in": "infrared", "gruneisen_parameter": 0.19, "slope_cm-1_per_GPa": 4.4, "kinetic_energy_and_motion": "V 66%, S 33%; stretches V–S"}, {"frequency_cm-1": 385, "symmetry": "Eg", "allowed_in": "Raman", "gruneisen_parameter": 0.17, "slope_cm-1_per_GPa": 3.9, "kinetic_energy_and_motion": "V 66%, S 34%; stretches V–S"}, {"frequency_cm-1": 389, "symmetry": "B1g", "allowed_in": "Raman", "gruneisen_parameter": 0.15, "slope_cm-1_per_GPa": 3.5, "kinetic_energy_and_motion": "V 68%, S 32%; stretches V–S"}, {"frequency_cm-1": 391, "symmetry": "B2u", "allowed_in": "neither Raman nor infrared", "gruneisen_parameter": 0.16, "slope_cm-1_per_GPa": 3.7, "kinetic_energy_and_motion": "V 69%, S 31%; stretches V–S"}, {"frequency_cm-1": 576, "symmetry": "B1g", "allowed_in": "Raman", "gruneisen_parameter": 0.05, "slope_cm-1_per_GPa": 1.8, "kinetic_energy_and_motion": "S 96%; stretches S–S"}, {"frequency_cm-1": 577, "symmetry": "Eg", "allowed_in": "Raman", "gruneisen_parameter": 0.05, "slope_cm-1_per_GPa": 1.6, "kinetic_energy_and_motion": "S 98%; stretches S–S"}, {"frequency_cm-1": 577, "symmetry": "B2u", "allowed_in": "neither Raman nor infrared", "gruneisen_parameter": 0.06, "slope_cm-1_per_GPa": 2.1, "kinetic_energy_and_motion": "S 96%; stretches S–S"}, {"frequency_cm-1": 578, "symmetry": "Eu", "allowed_in": "infrared", "gruneisen_parameter": 0.05, "slope_cm-1_per_GPa": 1.7, "kinetic_energy_and_motion": "S 98%; stretches S–S"}, {"frequency_cm-1": 580, "symmetry": "A1g", "allowed_in": "Raman", "gruneisen_parameter": 0.05, "slope_cm-1_per_GPa": 1.8, "kinetic_energy_and_motion": "S 100%; stretches S–S"}, {"frequency_cm-1": 581, "symmetry": "A2u", "allowed_in": "infrared", "gruneisen_parameter": 0.05, "slope_cm-1_per_GPa": 1.7, "kinetic_energy_and_motion": "S 99%; stretches S–S"}], "bulk_modulus_GPa": 17, "percent_change_of_axes_for_1_percent_of_volume": {"a": 0.29, "c": 0.43}}, "ground_state": {"method": "r²SCAN+rVV10", "program": "dft", "energy_above_hull_meV_per_atom": 0, "magnetic_order": "antiferromagnetic"}, "notes_on_the_results": {"notes": ["Those differ slightly, which adds to the error of any difference between the runs, and can by itself fail a check.", "A separate calculation of its harmonic spectrum, by frozen waves, found no imaginary mode at its own wavevectors.", "The remaining notes are on the crystal's structure and ground state.", "In its magnetic order, a distortion shifts atoms by up to 0.03 Å, which is averaged out in the structure that is given."]}, "run_times": {"this_property": ["r²SCAN+rVV10 relaxation in a fixed cell, 8 runs (34 atoms, 54 k-points, spin-polarised): from 39 s (1 step) to 2.5 min (6 steps) on 16 vCPUs (AMD EPYC), summing to 12 min.", "r²SCAN+rVV10 finite-difference Γ-point phonons with their ground state (34 atoms, 24 k-points, spin-polarised): 37 min on 16 vCPUs (Intel Xeon).", "r²SCAN+rVV10 finite-difference Γ-point phonons with their ground state, 3 runs (34 atoms, 120 k-points, spin-polarised): 7.0 to 7.7 h each on 16 vCPUs (Intel Xeon), summing to 22 h.", "Together these used 362 vCPU-hours."]}}